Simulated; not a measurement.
{"material": "amorphous Al₀.₅Si₀.₅O₀.₇N₀.₇ on GaN", "family": "amorphous insulators on GaN and silicon carbide", "design": {"channel": "GaN", "host": "Al", "guest": "Si", "share": 0.5, "nitrogen": 0.5}, "what": "one periodic stack of amorphous Al₀.₅Si₀.₅O₀.₇N₀.₇ and GaN(0001), with two interfaces", "formula": "Al29Ga120H18N165O43Si29", "method": "Quenched from the melt with the learned potential PET-MAD, and partly relaxed in r²SCAN with the channel's inner planes held. The barriers use this stack's line-up, HSE06 edges for the channel, and dielectric-dependent PBE0 edges for the vibrating glass. The channel is two mirrored halves, whose backs are capped with hydrogen and face each other across a gap.", "check_against_measurements": {"summary": "Barriers for holes were compared with 18 photoemission values from three groups, mostly of simple oxides on GaN. A change of insulator within one group's values was 0.63 eV off, against 1.03 eV for predicting no change, but among the metal oxides alone it was hardly better than predicting no change. Barriers for electrons failed the same check (1.6 eV off, no better than no change), and oxynitrides, the interface's own dipole and the other properties are unchecked.", "properties": {"barrier for holes": {"bar": "missed, with an error in a change of 0.63 eV, where 0.5 was allowed and predicting no change gives 1.03", "least_change_taken_as_resolved": "0.65 eV"}}, "failed": {"barrier for electrons": "an error in a change of 1.63 eV, against a bar of 0.50 and 1.60 for predicting no change"}}, "known_limit": "Against 12 measured cases on GaN and SiC, ten of this method's conduction edges were within about 0.8 eV, as often high as low. MgO's was about 3 eV too low, and that of an oxide of Al and Ti 1.5 eV too high. So a change in the barrier for electrons between insulators was no better than predicting none.", "caveats": ["By our own rule, a cell is partly crystallised if its cations' strongest Bragg peak is over half a perfect crystal's. Glassy ones have 0.15 to 0.4 of it, and some lie between.", "The hybrid's gaps of these glasses can miss those of real films by about 2 eV either way. Silica's is 9.9 eV against a measured 8.9 (Afanas'ev and Stesmans, 2000), and MgO's barriers on GaN are 2.3 eV for holes and 0.1 for electrons, against a measured 1.2 and 2.8 (Supardan and colleagues, 2019)."], "against_photoemission": "This very pair wasn't compared. In the check's Al₂O₃ on GaN, the insulator's conduction edge over the channel's valence edge is 0.13 eV above the median of 3 series of measurements (whose values span 0.8 eV), and the barrier for holes is within 0.1 eV of the median of 2 series of measurements (whose values span 0.8 eV). In the check's Al₀.₆₄Ti₀.₃₆O₁.₆₈ on GaN, the insulator's conduction edge over the channel's valence edge is 1.55 eV above one group's measured value, and the barrier for holes is 0.66 eV above one group's measured value. In the check's SiO₂ on GaN, the barrier for holes is within 0.1 eV of the median of 2 series of measurements (whose values span 1.2 eV). In the check's Si₃N₄ on GaN, the barrier for holes is 0.53 eV above one group's measured value. Nitrogen moves the valence edge, and this design may miss by another amount.", "quench_ps": 13.8, "partly_crystallised": false, "strongest_bragg_peak_of_the_cations": 0.193, "barriers_ev": {"electrons": 1.904, "holes": 0.798}, "r2scan_gap_at_one_k_point_ev": 1.188, "largest_force_left_ev_angstrom": 0.148, "structure_from_learned_potential": {"lattice_angstrom": [[9.567, 5.524, 0.0], [-9.567, 5.524, 0.0], [0.0, 0.0, 48.225]], "sites_fractional": [["Ga", 0.9887, 0.4928, 0.5856], ["Ga", 0.1645, 0.8334, 0.5813], ["Ga", 0.0057, 0.0054, 0.5799], ["Ga", 0.1646, 0.3345, 0.5807], ["Ga", 0.3251, 0.6647, 0.5832], ["Ga", 0.3425, 0.1751, 0.5832], ["Ga", 0.5047, 0.5005, 0.5811], ["Ga", 0.6599, 0.829, 0.5785], ["Ga", 0.4919, 0.9952, 0.5843], ["Ga", 0.662, 0.3312, 0.5816], ["Ga", 0.8338, 0.6725, 0.5812], ["Ga", 0.8243, 0.1632, 0.5821], ["N", 0.1585, 0.6598, 0.5694], ["N", 0.331, 0.0025, 0.5692], ["N", 0.171, 0.1717, 0.5684], ["N", 0.3345, 0.5033, 0.5701], ["N", 0.4922, 0.8294, 0.5687], ["N", 0.5019, 0.3363, 0.5665], ["N", 0.6692, 0.6693, 0.5669], ["N", 0.8325, 0.9981, 0.5692], ["N", 0.6563, 0.161, 0.5677], ["N", 0.8319, 0.504, 0.5697], ["N", 0.9997, 0.8353, 0.5683], ["N", 0.995, 0.3301, 0.5687], ["Ga", 0.165, 0.6647, 0.5287], ["Ga", 0.334, 0.0012, 0.5287], ["Ga", 0.1686, 0.168, 0.5279], ["Ga", 0.334, 0.5011, 0.5284], ["Ga", 0.4979, 0.8333, 0.528], ["Ga", 0.5004, 0.3332, 0.5273], ["Ga", 0.6672, 0.6663, 0.527], ["Ga", 0.8337, 0.0008, 0.5279], ["Ga", 0.6645, 0.1656, 0.528], ["Ga", 0.8336, 0.5001, 0.5286], ["Ga", 0.0001, 0.8332, 0.5276], ["Ga", 0.999, 0.3333, 0.5284], ["N", 0.0, 0.5, 0.5147], ["N", 0.1667, 0.8333, 0.5147], ["N", 0.0, 0.0, 0.5147], ["N", 0.1667, 0.3333, 0.5147], ["N", 0.3333, 0.6667, 0.5147], ["N", 0.3333, 0.1667, 0.5147], ["N", 0.5, 0.5, 0.5147], ["N", 0.6667, 0.8333, 0.5147], ["N", 0.5, 0.0, 0.5147], ["N", 0.6667, 0.3333, 0.5147], ["N", 0.8333, 0.6667, 0.5147], ["N", 0.8333, 0.1667, 0.5147], ["Ga", 0.0, 0.5, 0.4741], ["Ga", 0.1667, 0.8333, 0.4741], ["Ga", 0.0, 0.0, 0.4741], ["Ga", 0.1667, 0.3333, 0.4741], ["Ga", 0.3333, 0.6667, 0.4741], ["Ga", 0.3333, 0.1667, 0.4741], ["Ga", 0.5, 0.5, 0.4741], ["Ga", 0.6667, 0.8333, 0.4741], ["Ga", 0.5, 0.0, 0.4741], ["Ga", 0.6667, 0.3333, 0.4741], ["Ga", 0.8333, 0.6667, 0.4741], ["Ga", 0.8333, 0.1667, 0.4741], ["N", 0.1667, 0.6667, 0.4608], ["N", 0.3333, 1.0, 0.4608], ["N", 0.1667, 0.1667, 0.4608], ["N", 0.3333, 0.5, 0.4608], ["N", 0.5, 0.8333, 0.4608], ["N", 0.5, 0.3333, 0.4608], ["N", 0.6667, 0.6667, 0.4608], ["N", 0.8333, 1.0, 0.4608], ["N", 0.6667, 0.1667, 0.4608], ["N", 0.8333, 0.5, 0.4608], ["N", 0.0, 0.8333, 0.4608], ["N", 1.0, 0.3333, 0.4608], ["Ga", 0.1667, 0.6667, 0.4202], ["Ga", 0.3333, 1.0, 0.4202], ["Ga", 0.1667, 0.1667, 0.4202], ["Ga", 0.3333, 0.5, 0.4202], ["Ga", 0.5, 0.8333, 0.4202], ["Ga", 0.5, 0.3333, 0.4202], ["Ga", 0.6667, 0.6667, 0.4202], ["Ga", 0.8333, 1.0, 0.4202], ["Ga", 0.6667, 0.1667, 0.4202], ["Ga", 0.8333, 0.5, 0.4202], ["Ga", 0.0, 0.8333, 0.4202], ["Ga", 1.0, 0.3333, 0.4202], ["N", 0.0, 0.5, 0.407], ["N", 0.1667, 0.8333, 0.407], ["N", 0.0, 0.0, 0.407], ["N", 0.1667, 0.3333, 0.407], ["N", 0.3333, 0.6667, 0.407], ["N", 0.3333, 0.1667, 0.407], ["N", 0.5, 0.5, 0.407], ["N", 0.6667, 0.8333, 0.407], ["N", 0.5, 0.0, 0.407], ["N", 0.6667, 0.3333, 0.407], ["N", 0.8333, 0.6667, 0.407], ["N", 0.8333, 0.1667, 0.407], ["Ga", 0.0, 0.5, 0.3664], ["Ga", 0.1667, 0.8333, 0.3664], ["Ga", 0.0, 0.0, 0.3664], ["Ga", 0.1667, 0.3333, 0.3664], ["Ga", 0.3333, 0.6667, 0.3664], ["Ga", 0.3333, 0.1667, 0.3664], ["Ga", 0.5, 0.5, 0.3664], ["Ga", 0.6667, 0.8333, 0.3664], ["Ga", 0.5, 0.0, 0.3664], ["Ga", 0.6667, 0.3333, 0.3664], ["Ga", 0.8333, 0.6667, 0.3664], ["Ga", 0.8333, 0.1667, 0.3664], ["N", 0.1667, 0.6667, 0.3531], ["N", 0.3333, 1.0, 0.3531], ["N", 0.1667, 0.1667, 0.3531], ["N", 0.3333, 0.5, 0.3531], ["N", 0.5, 0.8333, 0.3531], ["N", 0.5, 0.3333, 0.3531], ["N", 0.6667, 0.6667, 0.3531], ["N", 0.8333, 1.0, 0.3531], ["N", 0.6667, 0.1667, 0.3531], ["N", 0.8333, 0.5, 0.3531], ["N", 0.0, 0.8333, 0.3531], ["N", 1.0, 0.3333, 0.3531], ["H", 0.3333, 1.0, 0.332], ["H", 0.1667, 0.1667, 0.332], ["H", 0.3333, 0.5, 0.332], ["H", 0.5, 0.8333, 0.332], ["H", 0.6667, 0.6667, 0.332], ["H", 0.6667, 0.1667, 0.332], ["H", 0.8333, 0.5, 0.332], ["H", 0.0, 0.8333, 0.332], ["H", 1.0, 0.3333, 0.332], ["Ga", 0.0157, 0.5129, 0.0008], ["Ga", 0.1777, 0.8399, 0.9998], ["Ga", 0.0101, 0.0022, 0.0031], ["Ga", 0.1687, 0.3422, 0.9994], ["Ga", 0.3491, 0.6746, 0.001], ["Ga", 0.3362, 0.1663, 0.9998], ["Ga", 0.5009, 0.4949, 0.9987], ["Ga", 0.677, 0.8363, 0.0002], ["Ga", 0.5099, 0.0005, 0.9984], ["Ga", 0.6768, 0.3295, 0.0013], ["Ga", 0.8375, 0.6681, 0.0008], ["Ga", 0.8417, 0.1705, 0.0009], ["N", 0.1802, 0.6761, 0.0145], ["N", 0.3446, 0.0051, 0.013], ["N", 0.1732, 0.1749, 0.0134], ["N", 0.3395, 0.4991, 0.0135], ["N", 0.5145, 0.8401, 0.0144], ["N", 0.508, 0.3324, 0.0123], ["N", 0.6665, 0.6631, 0.0125], ["N", 0.8424, 0.0034, 0.0137], ["N", 0.6744, 0.1659, 0.0143], ["N", 0.8407, 0.501, 0.0126], ["N", 0.0048, 0.8335, 0.0146], ["N", 0.0046, 0.3404, 0.0135], ["Ga", 0.1687, 0.6684, 0.0542], ["Ga", 0.3351, 0.0004, 0.0535], ["Ga", 0.1682, 0.1687, 0.054], ["Ga", 0.3342, 0.4998, 0.0537], ["Ga", 0.5016, 0.8346, 0.0541], ["Ga", 0.5008, 0.3333, 0.0535], ["Ga", 0.6658, 0.6658, 0.0535], ["Ga", 0.8338, 0.0002, 0.0542], ["Ga", 0.6668, 0.1656, 0.0542], ["Ga", 0.8345, 0.5, 0.0538], ["Ga", 0.0009, 0.833, 0.0545], ["Ga", 0.0008, 0.3344, 0.054], ["N", 0.0, 0.5, 0.0671], ["N", 0.1667, 0.8333, 0.0671], ["N", 0.0, 0.0, 0.0671], ["N", 0.1667, 0.3333, 0.0671], ["N", 0.3333, 0.6667, 0.0671], ["N", 0.3333, 0.1667, 0.0671], ["N", 0.5, 0.5, 0.0671], ["N", 0.6667, 0.8333, 0.0671], ["N", 0.5, 0.0, 0.0671], ["N", 0.6667, 0.3333, 0.0671], ["N", 0.8333, 0.6667, 0.0671], ["N", 0.8333, 0.1667, 0.0671], ["Ga", 0.0, 0.5, 0.1077], ["Ga", 0.1667, 0.8333, 0.1077], ["Ga", 0.0, 0.0, 0.1077], ["Ga", 0.1667, 0.3333, 0.1077], ["Ga", 0.3333, 0.6667, 0.1077], ["Ga", 0.3333, 0.1667, 0.1077], ["Ga", 0.5, 0.5, 0.1077], ["Ga", 0.6667, 0.8333, 0.1077], ["Ga", 0.5, 0.0, 0.1077], ["Ga", 0.6667, 0.3333, 0.1077], ["Ga", 0.8333, 0.6667, 0.1077], ["Ga", 0.8333, 0.1667, 0.1077], ["N", 0.1667, 0.6667, 0.121], ["N", 0.3333, 1.0, 0.121], ["N", 0.1667, 0.1667, 0.121], ["N", 0.3333, 0.5, 0.121], ["N", 0.5, 0.8333, 0.121], ["N", 0.5, 0.3333, 0.121], ["N", 0.6667, 0.6667, 0.121], ["N", 0.8333, 1.0, 0.121], ["N", 0.6667, 0.1667, 0.121], ["N", 0.8333, 0.5, 0.121], ["N", 0.0, 0.8333, 0.121], ["N", 1.0, 0.3333, 0.121], ["Ga", 0.1667, 0.6667, 0.1616], ["Ga", 0.3333, 1.0, 0.1616], ["Ga", 0.1667, 0.1667, 0.1616], ["Ga", 0.3333, 0.5, 0.1616], ["Ga", 0.5, 0.8333, 0.1616], ["Ga", 0.5, 0.3333, 0.1616], ["Ga", 0.6667, 0.6667, 0.1616], ["Ga", 0.8333, 1.0, 0.1616], ["Ga", 0.6667, 0.1667, 0.1616], ["Ga", 0.8333, 0.5, 0.1616], ["Ga", 0.0, 0.8333, 0.1616], ["Ga", 1.0, 0.3333, 0.1616], ["N", 0.0, 0.5, 0.1748], ["N", 0.1667, 0.8333, 0.1748], ["N", 0.0, 0.0, 0.1748], ["N", 0.1667, 0.3333, 0.1748], ["N", 0.3333, 0.6667, 0.1748], ["N", 0.3333, 0.1667, 0.1748], ["N", 0.5, 0.5, 0.1748], ["N", 0.6667, 0.8333, 0.1748], ["N", 0.5, 0.0, 0.1748], ["N", 0.6667, 0.3333, 0.1748], ["N", 0.8333, 0.6667, 0.1748], ["N", 0.8333, 0.1667, 0.1748], ["Ga", 0.0, 0.5, 0.2154], ["Ga", 0.1667, 0.8333, 0.2154], ["Ga", 0.0, 0.0, 0.2154], ["Ga", 0.1667, 0.3333, 0.2154], ["Ga", 0.3333, 0.6667, 0.2154], ["Ga", 0.3333, 0.1667, 0.2154], ["Ga", 0.5, 0.5, 0.2154], ["Ga", 0.6667, 0.8333, 0.2154], ["Ga", 0.5, 0.0, 0.2154], ["Ga", 0.6667, 0.3333, 0.2154], ["Ga", 0.8333, 0.6667, 0.2154], ["Ga", 0.8333, 0.1667, 0.2154], ["N", 0.1667, 0.6667, 0.2287], ["N", 0.3333, 1.0, 0.2287], ["N", 0.1667, 0.1667, 0.2287], ["N", 0.3333, 0.5, 0.2287], ["N", 0.5, 0.8333, 0.2287], ["N", 0.5, 0.3333, 0.2287], ["N", 0.6667, 0.6667, 0.2287], ["N", 0.8333, 1.0, 0.2287], ["N", 0.6667, 0.1667, 0.2287], ["N", 0.8333, 0.5, 0.2287], ["N", 0.0, 0.8333, 0.2287], ["N", 1.0, 0.3333, 0.2287], ["H", 0.3333, 1.0, 0.2498], ["H", 0.1667, 0.1667, 0.2498], ["H", 0.3333, 0.5, 0.2498], ["H", 0.5, 0.8333, 0.2498], ["H", 0.6667, 0.6667, 0.2498], ["H", 0.6667, 0.1667, 0.2498], ["H", 0.8333, 0.5, 0.2498], ["H", 0.0, 0.8333, 0.2498], ["H", 1.0, 0.3333, 0.2498], ["N", 0.8402, 0.6654, 0.9616], ["O", 0.0389, 0.3365, 0.6733], ["O", 0.4525, 0.9474, 0.7658], ["N", 0.8395, 0.95, 0.6538], ["O", 0.274, 0.5838, 0.6866], ["N", 0.5673, 0.5185, 0.6181], ["Al", 0.2613, 0.0809, 0.748], ["Al", 0.7944, 0.6199, 0.7676], ["Al", 0.8411, 0.6612, 0.8899], ["O", 0.657, 0.2756, 0.9615], ["O", 0.9178, 0.6242, 0.7434], ["O", 0.907, 0.7016, 0.7956], ["N", 0.2593, 0.7818, 0.7205], ["Al", 0.8007, 0.2176, 0.7403], ["N", 0.0076, 0.6793, 0.9113], ["Si", 0.1243, 0.1352, 0.9003], ["O", 0.4324, 0.9158, 0.6201], ["Al", 0.0134, 0.6918, 0.9496], ["O", 0.0648, 0.5704, 0.9629], ["Al", 0.3884, 0.9627, 0.8552], ["O", 0.4493, 0.2397, 0.7477], ["N", 0.7077, 0.1407, 0.9112], ["Al", 0.3358, 0.5241, 0.7137], ["O", 0.6864, 0.217, 0.7627], ["O", 0.0268, 0.02, 0.9628], ["Al", 0.7099, 0.9755, 0.6354], ["N", 0.2145, 0.684, 0.785], ["O", 0.1666, 0.1521, 0.8674], ["Si", 0.169, 0.0054, 0.9487], ["O", 0.8958, 0.2121, 0.8665], ["Si", 0.5757, 0.2617, 0.7704], ["O", 0.9678, 0.4041, 0.9206], ["N", 0.5147, 0.5303, 0.7152], ["O", 0.4709, 0.7316, 0.7961], ["Si", 0.0892, 0.2574, 0.7484], ["N", 0.4142, 0.4377, 0.7806], ["Al", 0.7049, 0.8467, 0.6791], ["N", 0.6554, 0.6618, 0.7618], ["Al", 0.5342, 0.6177, 0.7919], ["N", 0.5501, 0.9983, 0.9602], ["Si", 0.5986, 0.7043, 0.7334], ["N", 0.2262, 0.9608, 0.7782], ["Al", 0.345, 0.7774, 0.7526], ["Si", 0.5849, 0.5448, 0.8509], ["Al", 0.8943, 0.6824, 0.8342], ["O", 0.0737, 0.7346, 0.8283], ["Si", 0.2664, 0.2966, 0.8494], ["O", 0.2593, 0.6406, 0.6255], ["N", 0.9966, 0.0756, 0.7047], ["Si", 0.8903, 0.5444, 0.7145], ["Si", 0.3142, 0.9304, 0.6993], ["Al", 0.2036, 0.201, 0.6335], ["N", 0.3683, 0.2303, 0.6208], ["Si", 0.6108, 0.5234, 0.6859], ["N", 0.9556, 0.4333, 0.6242], ["N", 0.2644, 0.8193, 0.6694], ["N", 0.4901, 0.1818, 0.7997], ["Al", 0.2977, 0.3265, 0.9475], ["N", 0.8466, 0.1658, 0.9607], ["Si", 0.82, 0.1016, 0.8911], ["Al", 0.1232, 0.4585, 0.6351], ["Al", 0.5115, 0.2894, 0.9471], ["N", 0.9603, 0.1214, 0.9138], ["N", 0.1665, 0.3723, 0.9591], ["Al", 0.159, 0.6932, 0.8538], ["N", 0.3022, 0.6678, 0.8432], ["N", 0.1413, 0.3733, 0.7746], ["Al", 0.1131, 0.4956, 0.7924], ["O", 0.6145, 0.9403, 0.6674], ["Si", 0.1063, 0.8494, 0.8924], ["Si", 0.7536, 0.728, 0.9448], ["Si", 0.6649, 0.6768, 0.6321], ["N", 0.446, 0.3689, 0.8482], ["Al", 0.0154, 0.3748, 0.8522], ["Al", 0.5996, 0.2003, 0.8932], ["Si", 0.3532, 0.7478, 0.8124], ["O", 0.8666, 0.3738, 0.7192], ["N", 0.6575, 0.3234, 0.6209], ["N", 0.7411, 0.7237, 0.9107], ["Al", 0.4994, 0.2444, 0.835], ["N", 0.2414, 0.8528, 0.8768], ["N", 0.7126, 0.8454, 0.9592], ["Si", 0.9475, 0.9037, 0.6409], ["O", 0.5485, 0.293, 0.9131], ["Al", 0.8758, 0.0179, 0.948], ["Si", 0.0516, 0.5454, 0.9025], ["Si", 0.282, 0.8074, 0.6343], ["Si", 0.5297, 0.3565, 0.6324], ["O", 0.1851, 0.185, 0.7619], ["Al", 0.5217, 0.8294, 0.9472], ["O", 0.4808, 0.433, 0.9591], ["O", 0.2193, 0.5871, 0.91], ["N", 0.5253, 0.6319, 0.8724], ["O", 0.1563, 0.8153, 0.6189], ["N", 0.1876, 0.1904, 0.6706], ["Si", 0.2511, 0.3192, 0.7868], ["N", 0.7224, 0.8519, 0.7176], ["Si", 0.1131, 0.0306, 0.6886], ["N", 0.2187, 0.01, 0.7114], ["O", 0.6627, 0.4344, 0.7679], ["O", 0.8422, 0.749, 0.6226], ["N", 0.7684, 0.1399, 0.619], ["Si", 0.9214, 0.3807, 0.6843], ["O", 0.537, 0.3843, 0.6667], ["O", 0.7387, 0.9363, 0.8808], ["Al", 0.6365, 0.094, 0.6838], ["N", 0.6466, 0.6679, 0.6672], ["O", 0.4762, 0.0524, 0.6975], ["Si", 0.39, 0.0026, 0.7907], ["N", 0.7693, 0.2724, 0.6686], ["O", 0.0572, 0.027, 0.6188], ["O", 0.5271, 0.7958, 0.9124], ["N", 0.1786, 0.3478, 0.7193], ["O", 0.1683, 0.3371, 0.6211], ["O", 0.2442, 0.2791, 0.9138], ["O", 0.2098, 0.251, 0.8177], ["O", 0.2123, 0.4033, 0.8612], ["O", 0.434, 0.6822, 0.7376], ["Si", 0.787, 0.2931, 0.6325], ["N", 0.5182, 0.1398, 0.8609], ["Si", 0.687, 0.1437, 0.9471], ["Al", 0.3367, 0.5836, 0.8715], ["O", 0.747, 0.0985, 0.7119], ["N", 0.9136, 0.1456, 0.7494], ["Al", 0.5132, 0.4393, 0.7507], ["N", 0.7486, 0.566, 0.8587], ["N", 0.3153, 0.1659, 0.9591], ["N", 0.0279, 0.5274, 0.869], ["O", 0.9729, 0.8089, 0.8704], ["O", 0.0414, 0.8982, 0.6667], ["Si", 0.8452, 0.0258, 0.7223], ["Al", 0.11, 0.7837, 0.7922], ["Al", 0.2189, 0.5624, 0.9478], ["N", 0.3794, 0.9102, 0.8196], ["N", 0.1303, 0.9902, 0.9134], ["N", 0.0141, 0.5634, 0.6901], ["N", 0.1563, 0.86, 0.9617], ["Al", 0.9998, 0.2862, 0.9379], ["O", 0.7487, 0.5292, 0.7012], ["N", 0.38, 0.6804, 0.9635], ["Si", 0.1018, 0.2457, 0.6908], ["Si", 0.1989, 0.6775, 0.6916], ["Si", 0.6322, 0.7742, 0.8927], ["O", 0.6318, 0.7983, 0.6179], ["O", 0.0017, 0.4116, 0.8183], ["O", 0.6281, 0.6198, 0.8206]]}, "structure_after_r2scan": {"lattice_angstrom": [[9.567, 5.524, 0.0], [-9.567, 5.524, 0.0], [0.0, 0.0, 48.225]], "sites_fractional": [["Ga", 0.9872, 0.4922, 0.5857], ["Ga", 0.1635, 0.8329, 0.581], ["Ga", 0.0049, 0.0053, 0.5799], ["Ga", 0.1633, 0.3347, 0.5809], ["Ga", 0.324, 0.665, 0.5834], ["Ga", 0.3408, 0.1754, 0.5831], ["Ga", 0.5038, 0.5006, 0.5811], ["Ga", 0.6588, 0.8288, 0.5785], ["Ga", 0.4909, 0.9951, 0.584], ["Ga", 0.6601, 0.3305, 0.5815], ["Ga", 0.833, 0.6724, 0.5811], ["Ga", 0.8232, 0.1628, 0.5819], ["N", 0.1574, 0.6594, 0.5693], ["N", 0.3299, 0.0027, 0.5691], ["N", 0.1696, 0.1719, 0.5683], ["N", 0.3335, 0.5033, 0.5701], ["N", 0.4914, 0.8294, 0.5686], ["N", 0.5006, 0.3364, 0.5665], ["N", 0.6682, 0.6693, 0.5668], ["N", 0.8317, 0.9978, 0.5691], ["N", 0.6557, 0.1614, 0.5675], ["N", 0.8308, 0.5035, 0.5697], ["N", 0.9988, 0.8356, 0.5682], ["N", 0.9942, 0.3302, 0.5687], ["Ga", 0.1648, 0.6646, 0.5287], ["Ga", 0.334, 0.0014, 0.5287], ["Ga", 0.1685, 0.1682, 0.5279], ["Ga", 0.3338, 0.5012, 0.5286], ["Ga", 0.4977, 0.8333, 0.528], ["Ga", 0.5003, 0.3332, 0.5274], ["Ga", 0.6671, 0.6664, 0.5271], ["Ga", 0.8335, 0.0006, 0.528], ["Ga", 0.6643, 0.1656, 0.528], ["Ga", 0.8335, 0.5002, 0.5287], ["Ga", 1.0, 0.8332, 0.5277], ["Ga", 0.9989, 0.3333, 0.5284], ["N", 0.0, 0.5, 0.5147], ["N", 0.1667, 0.8333, 0.5147], ["N", 0.0, 0.0, 0.5147], ["N", 0.1667, 0.3333, 0.5147], ["N", 0.3333, 0.6667, 0.5147], ["N", 0.3333, 0.1667, 0.5147], ["N", 0.5, 0.5, 0.5147], ["N", 0.6667, 0.8333, 0.5147], ["N", 0.5, 0.0, 0.5147], ["N", 0.6667, 0.3333, 0.5147], ["N", 0.8333, 0.6667, 0.5147], ["N", 0.8333, 0.1667, 0.5147], ["Ga", 0.0, 0.5, 0.4741], ["Ga", 0.1667, 0.8333, 0.4741], ["Ga", 0.0, 0.0, 0.4741], ["Ga", 0.1667, 0.3333, 0.4741], ["Ga", 0.3333, 0.6667, 0.4741], ["Ga", 0.3333, 0.1667, 0.4741], ["Ga", 0.5, 0.5, 0.4741], ["Ga", 0.6667, 0.8333, 0.4741], ["Ga", 0.5, 0.0, 0.4741], ["Ga", 0.6667, 0.3333, 0.4741], ["Ga", 0.8333, 0.6667, 0.4741], ["Ga", 0.8333, 0.1667, 0.4741], ["N", 0.1667, 0.6667, 0.4608], ["N", 0.3333, 1.0, 0.4608], ["N", 0.1667, 0.1667, 0.4608], ["N", 0.3333, 0.5, 0.4608], ["N", 0.5, 0.8333, 0.4608], ["N", 0.5, 0.3333, 0.4608], ["N", 0.6667, 0.6667, 0.4608], ["N", 0.8333, 1.0, 0.4608], ["N", 0.6667, 0.1667, 0.4608], ["N", 0.8333, 0.5, 0.4608], ["N", 0.0, 0.8333, 0.4608], ["N", 1.0, 0.3333, 0.4608], ["Ga", 0.1667, 0.6667, 0.4202], ["Ga", 0.3333, 1.0, 0.4202], ["Ga", 0.1667, 0.1667, 0.4202], ["Ga", 0.3333, 0.5, 0.4202], ["Ga", 0.5, 0.8333, 0.4202], ["Ga", 0.5, 0.3333, 0.4202], ["Ga", 0.6667, 0.6667, 0.4202], ["Ga", 0.8333, 1.0, 0.4202], ["Ga", 0.6667, 0.1667, 0.4202], ["Ga", 0.8333, 0.5, 0.4202], ["Ga", 0.0, 0.8333, 0.4202], ["Ga", 1.0, 0.3333, 0.4202], ["N", 0.0, 0.5, 0.407], ["N", 0.1667, 0.8333, 0.407], ["N", 0.0, 0.0, 0.407], ["N", 0.1667, 0.3333, 0.407], ["N", 0.3333, 0.6667, 0.407], ["N", 0.3333, 0.1667, 0.407], ["N", 0.5, 0.5, 0.407], ["N", 0.6667, 0.8333, 0.407], ["N", 0.5, 0.0, 0.407], ["N", 0.6667, 0.3333, 0.407], ["N", 0.8333, 0.6667, 0.407], ["N", 0.8333, 0.1667, 0.407], ["Ga", 0.0, 0.5, 0.3664], ["Ga", 0.1667, 0.8333, 0.3664], ["Ga", 0.0, 0.0, 0.3664], ["Ga", 0.1667, 0.3333, 0.3664], ["Ga", 0.3333, 0.6667, 0.3664], ["Ga", 0.3333, 0.1667, 0.3664], ["Ga", 0.5, 0.5, 0.3664], ["Ga", 0.6667, 0.8333, 0.3664], ["Ga", 0.5, 0.0, 0.3664], ["Ga", 0.6667, 0.3333, 0.3664], ["Ga", 0.8333, 0.6667, 0.3664], ["Ga", 0.8333, 0.1667, 0.3664], ["N", 0.1667, 0.6667, 0.3531], ["N", 0.3333, 1.0, 0.3531], ["N", 0.1667, 0.1667, 0.3531], ["N", 0.3333, 0.5, 0.3531], ["N", 0.5, 0.8333, 0.3531], ["N", 0.5, 0.3333, 0.3531], ["N", 0.6667, 0.6667, 0.3531], ["N", 0.8333, 1.0, 0.3531], ["N", 0.6667, 0.1667, 0.3531], ["N", 0.8333, 0.5, 0.3531], ["N", 0.0, 0.8333, 0.3531], ["N", 1.0, 0.3333, 0.3531], ["H", 0.3333, 1.0, 0.332], ["H", 0.1667, 0.1667, 0.332], ["H", 0.3333, 0.5, 0.332], ["H", 0.5, 0.8333, 0.332], ["H", 0.6667, 0.6667, 0.332], ["H", 0.6667, 0.1667, 0.332], ["H", 0.8333, 0.5, 0.332], ["H", 0.0, 0.8333, 0.332], ["H", 1.0, 0.3333, 0.332], ["Ga", 0.0098, 0.5099, 0.0011], ["Ga", 0.1726, 0.8363, 0.9993], ["Ga", 0.0058, 0.9994, 0.0026], ["Ga", 0.1637, 0.3393, 0.9991], ["Ga", 0.3454, 0.6718, 0.0011], ["Ga", 0.331, 0.1624, 0.9994], ["Ga", 0.4955, 0.4916, 0.9984], ["Ga", 0.6724, 0.8333, 0.9998], ["Ga", 0.5057, 0.9969, 0.9981], ["Ga", 0.6718, 0.3261, 0.001], ["Ga", 0.8322, 0.6655, 0.0004], ["Ga", 0.8371, 0.1677, 0.0006], ["N", 0.176, 0.6735, 0.0145], ["N", 0.3399, 0.0017, 0.0127], ["N", 0.1691, 0.1718, 0.0132], ["N", 0.335, 0.4956, 0.0136], ["N", 0.5112, 0.8376, 0.0144], ["N", 0.5034, 0.3291, 0.0121], ["N", 0.6618, 0.6604, 0.0123], ["N", 0.8386, 0.0005, 0.0134], ["N", 0.6703, 0.1631, 0.0142], ["N", 0.8353, 0.4983, 0.0126], ["N", 0.0004, 0.831, 0.0143], ["N", 1.0, 0.3376, 0.0135], ["Ga", 0.1684, 0.6685, 0.0542], ["Ga", 0.3346, 0.9999, 0.0533], ["Ga", 0.1676, 0.1684, 0.0538], ["Ga", 0.3337, 0.4993, 0.0537], ["Ga", 0.5015, 0.8345, 0.054], ["Ga", 0.5002, 0.3328, 0.0533], ["Ga", 0.6651, 0.6656, 0.0534], ["Ga", 0.8334, 0.9998, 0.054], ["Ga", 0.6664, 0.1652, 0.0541], ["Ga", 0.8337, 0.4997, 0.0537], ["Ga", 0.0004, 0.8328, 0.0543], ["Ga", 0.0003, 0.334, 0.054], ["N", 0.0, 0.5, 0.0671], ["N", 0.1667, 0.8333, 0.0671], ["N", 0.0, 0.0, 0.0671], ["N", 0.1667, 0.3333, 0.0671], ["N", 0.3333, 0.6667, 0.0671], ["N", 0.3333, 0.1667, 0.0671], ["N", 0.5, 0.5, 0.0671], ["N", 0.6667, 0.8333, 0.0671], ["N", 0.5, 0.0, 0.0671], ["N", 0.6667, 0.3333, 0.0671], ["N", 0.8333, 0.6667, 0.0671], ["N", 0.8333, 0.1667, 0.0671], ["Ga", 0.0, 0.5, 0.1077], ["Ga", 0.1667, 0.8333, 0.1077], ["Ga", 0.0, 0.0, 0.1077], ["Ga", 0.1667, 0.3333, 0.1077], ["Ga", 0.3333, 0.6667, 0.1077], ["Ga", 0.3333, 0.1667, 0.1077], ["Ga", 0.5, 0.5, 0.1077], ["Ga", 0.6667, 0.8333, 0.1077], ["Ga", 0.5, 0.0, 0.1077], ["Ga", 0.6667, 0.3333, 0.1077], ["Ga", 0.8333, 0.6667, 0.1077], ["Ga", 0.8333, 0.1667, 0.1077], ["N", 0.1667, 0.6667, 0.121], ["N", 0.3333, 1.0, 0.121], ["N", 0.1667, 0.1667, 0.121], ["N", 0.3333, 0.5, 0.121], ["N", 0.5, 0.8333, 0.121], ["N", 0.5, 0.3333, 0.121], ["N", 0.6667, 0.6667, 0.121], ["N", 0.8333, 1.0, 0.121], ["N", 0.6667, 0.1667, 0.121], ["N", 0.8333, 0.5, 0.121], ["N", 0.0, 0.8333, 0.121], ["N", 1.0, 0.3333, 0.121], ["Ga", 0.1667, 0.6667, 0.1616], ["Ga", 0.3333, 1.0, 0.1616], ["Ga", 0.1667, 0.1667, 0.1616], ["Ga", 0.3333, 0.5, 0.1616], ["Ga", 0.5, 0.8333, 0.1616], ["Ga", 0.5, 0.3333, 0.1616], ["Ga", 0.6667, 0.6667, 0.1616], ["Ga", 0.8333, 1.0, 0.1616], ["Ga", 0.6667, 0.1667, 0.1616], ["Ga", 0.8333, 0.5, 0.1616], ["Ga", 0.0, 0.8333, 0.1616], ["Ga", 1.0, 0.3333, 0.1616], ["N", 0.0, 0.5, 0.1748], ["N", 0.1667, 0.8333, 0.1748], ["N", 0.0, 0.0, 0.1748], ["N", 0.1667, 0.3333, 0.1748], ["N", 0.3333, 0.6667, 0.1748], ["N", 0.3333, 0.1667, 0.1748], ["N", 0.5, 0.5, 0.1748], ["N", 0.6667, 0.8333, 0.1748], ["N", 0.5, 0.0, 0.1748], ["N", 0.6667, 0.3333, 0.1748], ["N", 0.8333, 0.6667, 0.1748], ["N", 0.8333, 0.1667, 0.1748], ["Ga", 0.0, 0.5, 0.2154], ["Ga", 0.1667, 0.8333, 0.2154], ["Ga", 0.0, 0.0, 0.2154], ["Ga", 0.1667, 0.3333, 0.2154], ["Ga", 0.3333, 0.6667, 0.2154], ["Ga", 0.3333, 0.1667, 0.2154], ["Ga", 0.5, 0.5, 0.2154], ["Ga", 0.6667, 0.8333, 0.2154], ["Ga", 0.5, 0.0, 0.2154], ["Ga", 0.6667, 0.3333, 0.2154], ["Ga", 0.8333, 0.6667, 0.2154], ["Ga", 0.8333, 0.1667, 0.2154], ["N", 0.1667, 0.6667, 0.2287], ["N", 0.3333, 1.0, 0.2287], ["N", 0.1667, 0.1667, 0.2287], ["N", 0.3333, 0.5, 0.2287], ["N", 0.5, 0.8333, 0.2287], ["N", 0.5, 0.3333, 0.2287], ["N", 0.6667, 0.6667, 0.2287], ["N", 0.8333, 1.0, 0.2287], ["N", 0.6667, 0.1667, 0.2287], ["N", 0.8333, 0.5, 0.2287], ["N", 0.0, 0.8333, 0.2287], ["N", 1.0, 0.3333, 0.2287], ["H", 0.3333, 1.0, 0.2498], ["H", 0.1667, 0.1667, 0.2498], ["H", 0.3333, 0.5, 0.2498], ["H", 0.5, 0.8333, 0.2498], ["H", 0.6667, 0.6667, 0.2498], ["H", 0.6667, 0.1667, 0.2498], ["H", 0.8333, 0.5, 0.2498], ["H", 0.0, 0.8333, 0.2498], ["H", 1.0, 0.3333, 0.2498], ["N", 0.8296, 0.6586, 0.9611], ["O", 0.0319, 0.3341, 0.6732], ["O", 0.4428, 0.9424, 0.7653], ["N", 0.8353, 0.947, 0.6535], ["O", 0.2649, 0.5799, 0.6855], ["N", 0.5674, 0.5193, 0.6179], ["Al", 0.254, 0.0781, 0.748], ["Al", 0.7872, 0.6171, 0.7675], ["Al", 0.8307, 0.6517, 0.8893], ["O", 0.6475, 0.2685, 0.9613], ["O", 0.9115, 0.6227, 0.7432], ["O", 0.8998, 0.7027, 0.7954], ["N", 0.2509, 0.7789, 0.7196], ["Al", 0.7946, 0.2158, 0.7403], ["N", 0.9932, 0.671, 0.9108], ["Si", 0.113, 0.1257, 0.8999], ["O", 0.4268, 0.9125, 0.6193], ["Al", 0.002, 0.6843, 0.9492], ["O", 0.0528, 0.5641, 0.9635], ["Al", 0.3764, 0.9561, 0.8546], ["O", 0.442, 0.238, 0.7474], ["N", 0.6959, 0.1308, 0.9109], ["Al", 0.327, 0.5228, 0.7133], ["O", 0.6746, 0.2109, 0.7615], ["O", 0.019, 0.0148, 0.9622], ["Al", 0.7067, 0.9742, 0.6355], ["N", 0.2056, 0.6804, 0.7832], ["O", 0.1559, 0.1408, 0.867], ["Si", 0.1599, 0.9987, 0.9481], ["O", 0.8801, 0.2008, 0.8658], ["Si", 0.5678, 0.259, 0.77], ["O", 0.9479, 0.3929, 0.9204], ["N", 0.5058, 0.5285, 0.7145], ["O", 0.4677, 0.7316, 0.7951], ["Si", 0.083, 0.2586, 0.7493], ["N", 0.4078, 0.4345, 0.7805], ["Al", 0.7023, 0.846, 0.6792], ["N", 0.6465, 0.656, 0.761], ["Al", 0.5276, 0.6146, 0.7915], ["N", 0.5409, 0.9914, 0.9598], ["Si", 0.5906, 0.7021, 0.733], ["N", 0.218, 0.9577, 0.7781], ["Al", 0.3344, 0.7738, 0.7516], ["Si", 0.5802, 0.5371, 0.8499], ["Al", 0.8884, 0.6808, 0.8339], ["O", 0.0649, 0.7254, 0.8276], ["Si", 0.2576, 0.284, 0.8488], ["O", 0.2528, 0.6376, 0.6251], ["N", 0.9896, 0.0737, 0.7043], ["Si", 0.8836, 0.5419, 0.7144], ["Si", 0.3069, 0.9281, 0.6988], ["Al", 0.2009, 0.2022, 0.6338], ["N", 0.3653, 0.2319, 0.6206], ["Si", 0.6046, 0.5217, 0.686], ["N", 0.9519, 0.43, 0.624], ["N", 0.2586, 0.8171, 0.6688], ["N", 0.4835, 0.1773, 0.7993], ["Al", 0.2885, 0.3215, 0.9468], ["N", 0.838, 0.16, 0.9604], ["Si", 0.8081, 0.0926, 0.8909], ["Al", 0.119, 0.456, 0.6359], ["Al", 0.5023, 0.2828, 0.9469], ["N", 0.9501, 0.1142, 0.9133], ["N", 0.1568, 0.367, 0.9588], ["Al", 0.1471, 0.679, 0.8528], ["N", 0.2776, 0.6422, 0.8377], ["N", 0.1351, 0.37, 0.7763], ["Al", 0.11, 0.4942, 0.7947], ["O", 0.6111, 0.9385, 0.6673], ["Si", 0.0964, 0.8388, 0.8918], ["Si", 0.7432, 0.7208, 0.9441], ["Si", 0.6646, 0.6777, 0.6322], ["N", 0.4383, 0.3624, 0.8479], ["Al", 0.9937, 0.364, 0.8514], ["Al", 0.5861, 0.1893, 0.8932], ["Si", 0.3442, 0.7445, 0.8095], ["O", 0.86, 0.3716, 0.719], ["N", 0.6534, 0.3211, 0.6207], ["N", 0.7289, 0.7134, 0.91], ["Al", 0.4946, 0.2404, 0.8345], ["N", 0.2303, 0.84, 0.8756], ["N", 0.7049, 0.8402, 0.9585], ["Si", 0.9462, 0.9047, 0.6407], ["O", 0.5381, 0.2846, 0.9129], ["Al", 0.8673, 0.0128, 0.9476], ["Si", 0.0393, 0.5369, 0.9031], ["Si", 0.2771, 0.8049, 0.6339], ["Si", 0.5273, 0.3567, 0.6323], ["O", 0.1794, 0.1842, 0.7613], ["Al", 0.5118, 0.8219, 0.9467], ["O", 0.4715, 0.4263, 0.9588], ["O", 0.1997, 0.5858, 0.9132], ["N", 0.5201, 0.6286, 0.8704], ["O", 0.1517, 0.8136, 0.6184], ["N", 0.1824, 0.1917, 0.6709], ["Si", 0.2459, 0.314, 0.7869], ["N", 0.7173, 0.8501, 0.7176], ["Si", 0.1086, 0.0313, 0.6887], ["N", 0.2133, 0.0087, 0.7112], ["O", 0.6568, 0.4317, 0.7677], ["O", 0.8415, 0.7504, 0.6222], ["N", 0.7637, 0.1373, 0.6186], ["Si", 0.9141, 0.3783, 0.6842], ["O", 0.5326, 0.3838, 0.6664], ["O", 0.7288, 0.9278, 0.8804], ["Al", 0.6306, 0.0908, 0.6839], ["N", 0.6452, 0.6673, 0.6672], ["O", 0.4692, 0.0488, 0.6969], ["Si", 0.3818, 0.9985, 0.7903], ["N", 0.7633, 0.2684, 0.6684], ["O", 0.0553, 0.0285, 0.6187], ["O", 0.5177, 0.7871, 0.9121], ["N", 0.169, 0.3491, 0.7199], ["O", 0.1656, 0.3374, 0.6211], ["O", 0.2327, 0.2693, 0.9134], ["O", 0.2048, 0.2369, 0.8171], ["O", 0.2035, 0.3912, 0.8598], ["O", 0.4261, 0.6809, 0.7368], ["Si", 0.7825, 0.2904, 0.6325], ["N", 0.5073, 0.1319, 0.8606], ["Si", 0.678, 0.1369, 0.9469], ["Al", 0.3359, 0.57, 0.8639], ["O", 0.7413, 0.0962, 0.7119], ["N", 0.908, 0.1453, 0.7495], ["Al", 0.5069, 0.4379, 0.7504], ["N", 0.742, 0.5573, 0.8579], ["N", 0.3065, 0.1598, 0.9586], ["N", 0.02, 0.5176, 0.8694], ["O", 0.9632, 0.8, 0.8696], ["O", 0.0406, 0.9004, 0.6664], ["Si", 0.84, 0.0248, 0.7226], ["Al", 0.1006, 0.7795, 0.7917], ["Al", 0.2084, 0.5588, 0.9489], ["N", 0.3726, 0.9046, 0.8191], ["N", 0.1202, 0.9809, 0.9128], ["N", 0.0062, 0.5607, 0.6896], ["N", 0.1464, 0.8529, 0.9612], ["Al", 0.9899, 0.2813, 0.9372], ["O", 0.7404, 0.5246, 0.7015], ["N", 0.3732, 0.6739, 0.9637], ["Si", 0.0956, 0.2453, 0.6914], ["Si", 0.1911, 0.6753, 0.6909], ["Si", 0.6216, 0.7661, 0.8922], ["O", 0.6297, 0.7974, 0.6177], ["O", 0.981, 0.4048, 0.8178], ["O", 0.6211, 0.612, 0.8198]]}, "definitions": "The barrier for holes is the channel's valence edge less the insulator's, and that for electrons is the insulator's conduction edge less the channel's. By our own rule, the glass's valence edge passes over one filled level for every 20 anions, which in oxides usually puts it 0.2 to 0.7 eV under the highest, and with nitrogen can put it further. Its conduction edge passes over up to as many empty levels that are spread over fewer than ten atoms.", "run_times": ["r²SCAN and HSE06 on the channel's crystal (4 atoms): 11 s on 16 vCPUs (Intel Xeon).", "melt, quench and vibrations of the glass with PET-MAD, 6 runs (125 atoms): 3,149 to 3,242 s each on 4 vCPUs (AMD EPYC).", "r²SCAN relaxation of the glass in the DFT code, 6 runs (125 atoms): 119 to 479 s each on 16 vCPUs (AMD EPYC).", "levels of the glass in the DFT code, once with HSE06 and twice with dielectric-dependent PBE0, 6 runs (125 atoms): 176 to 347 s each on 16 vCPUs (AMD EPYC, Intel Xeon).", "melt and quench of the insulator on the channel with PET-MAD, 10 runs (314 atoms): 801 to 1,731 s each on 16 vCPUs (AMD EPYC, Intel Xeon).", "r²SCAN relaxation of the stack in the DFT code, 10 runs (404 atoms): 348 to 858 s each on 16 vCPUs (AMD EPYC)."]}